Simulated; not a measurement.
{"formula": "Sr4RhTaO8", "space_group": "Cmmm", "property": "point defect", "of": {"defect": "O vacancy", "site": ["O", "4i", 0, 0.1642, 0]}, "method": {"name": "r²SCAN supercell at one k-point, searched from several starting structures in PBEsol, corrected for its size, and set against HSE06's band edges", "program": "VASP 6.6.1, with our DFT code for the band edges and the permittivity, and pydefect 0.10.1 for the correction", "known_error": "Seven anion vacancies' levels were 0.6 eV from measured ones on average; formation energies were 0.5 eV off for Schottky and Frenkel pairs, nearly all in halides, and a like calculation of neutral oxygen vacancies was 0.8 eV off."}, "notes": ["Charges from +2 to 0 were calculated, in a supercell of 84 atoms whose images lie 11.1 Å apart. There, at one mean-value k-point, away from Γ, VASP relaxed nine defect structures with PBEsol, and then, with r²SCAN, the best at each charge that the defect held. A relaxation stops, often at its first step in the second functional, once it is predicted to gain under 4 meV more in the first or 8 meV in the second, and that gain is counted. One that runs out of steps may have up to 50 meV left. The size correction (after Kumagai and Oba) uses a static permittivity of 13 to 21 by axis. Of three sites it is on the one that is lowest at a charge of +2, by 0.49 and 0.75 eV in PBEsol. Its other charges were started only there, and on another site its levels may differ.", "The remaining notes are on the crystal's structure and ground state.", "In our tests on compounds of Rh, Ir, Pd, Pt or Au with oxygen or a halogen, the gap in r²SCAN was typically 30 to 50% narrower than HSE06's, which may itself be too wide."], "caution": "Some of these results are doubtful; see the notes after them.", "structure": {"cell": {"a": 5.574, "b": 12.697, "c": 5.568}, "sites": [["Sr", "4i", 0, 0.3524, 0], ["Sr", "4j", 0, 0.1453, 0.5], ["Rh", "2a", 0, 0, 0], ["Ta", "2c", 0.5, 0, 0.5], ["O", "4i", 0, 0.1642, 0], ["O", "4j", 0, 0.34, 0.5], ["O", "8o", 0.2529, 0, 0.2539]], "relaxed_in": "r²SCAN", "starting_structure": "a guess, made by putting other elements into another crystal's structure, and relaxing or resizing it with learned potentials"}, "values": {"host_band_gap_eV": 3.5, "stable_charges": [2, 1, 0], "further_charges_may_be_stable": true, "transition_levels": [{"charges": "+2/+1", "above_valence_band_eV": 0.69, "below_conduction_band_eV": 2.81}, {"charges": "+1/0", "above_valence_band_eV": 1.45, "below_conduction_band_eV": 2.04}], "formation_energy_with_fermi_level_at_valence_band_top_eV": {"+2": -0.04, "+1": 0.65, "0": 2.1}, "formation_energy_with_fermi_level_in_mid_gap_eV": 2.1, "growth_for_these_energies": {"favours_the_defect": "most", "chemical_potentials_from_elements_at_0_K_eV": {"O": -2.17}, "in_equilibrium_with": ["elemental Rh", "solid Sr₆Ta₂O₁₁ (structure by analogy)", "solid SrO from the Materials Project"]}, "opposite_growth": {"chemical_potentials_from_elements_at_0_K_eV": {"O": -1.1}, "in_equilibrium_with": ["O₂ gas at 1000 K and 1 bar"], "adds_to_formation_energy_eV": 1.07}, "unpaired_electrons": {"+2": 0, "+1": 1, "0": 0}, "capture_of_a_carrier": {"charge_before": 1, "captures": "electron", "zero_phonon_line_eV": 2.04, "relaxation_energy_eV": 0.79, "mean_phonon_energy_meV": 45, "huang_rhys_factor": 17.5, "classical_barrier_to_nonradiative_capture_eV": 0.5, "emission_peak_if_radiative_eV": 1.26, "emission_width_at_300_K_eV": 0.53}}, "ground_state": {"method": "r²SCAN", "program": "our DFT code", "energy_above_hull_meV_per_atom": 0, "magnetic_order": "none"}, "notes_on_the_results": {"notes": ["Aligned by the mean electrostatic potential, HSE06's valence-band top lies 0.96 eV below r²SCAN's, and its conduction-band bottom 0.68 eV above r²SCAN's, whose gap is 1.86 eV with the supercell's settings. These values leave out spin–orbit coupling, which hardly changes the ground state's gap. Unless it is said below, a deep level stays put while those edges move, so its depth changes by that edge's shift.", "At a charge of +2, its nearest Rh (at first 2.09 Å away) moves about 0.05 Å outwards, and its nearest Sr (at first 2.39 Å away) moves about 0.15 Å outwards. At a charge of +1, with one unpaired electron and 89% of the atoms' spin on one Rh and one O, its nearest Rh (at first 2.09 Å away) moves about 0.15 Å inwards, and its nearest Sr (at first 2.39 Å away) moves about 0.1 Å outwards. At a charge of 0, its nearest Rh (at first 2.09 Å away) moves about 0.45 Å inwards, and its nearest Sr (at first 2.39 Å away) moves by under 0.05 Å on average.", "At a charge of +1 the defect can capture an electron from the conduction-band bottom, which frees 2.04 eV. The atoms then move, by 4.1 amu^½ Å in mass-weighted distance, and give 0.79 eV to phonons, so the emission peaks at 1.26 eV. Of that relaxation, 0.29 eV is the correction for the cell's size, mostly for the ions' polarisation beyond it. The motion and its forces are only those within the cell. By the forces that set off that motion, the phonons' mean energy is 45 meV, and so the Huang–Rhys factor is 18. That makes the band 0.44 eV wide at half its height in the cold, and 0.53 eV at 300 K. The two states' parabolas cross 0.50 eV up, which is the classical barrier to capture without light. Any error in HSE06's gap passes into these energies. Stiff modes rule the phonons' mean energy, so the Huang–Rhys factor is a lower bound. The electron is taken from its band's edge, though by this method it first traps itself in this crystal, by 0.29 eV, which would lower the zero-phonon line by as much. In our tests in GaN, this method's emission peaks were 0.15 to 0.9 eV too low.", "No run was made at a negative charge, since the search stops where PBEsol shows no level of the defect's own for more electrons, so such a state isn't ruled out.", "O₂ is taken as no richer than at 1000 K and 1 bar, and all else is at 0 K. With the Fermi level less than 0.02 eV above the valence-band top its energy is below zero, so it would form until it had pushed the Fermi level back.", "The level (+2/+1) lies inside r²SCAN's own valence band, and would leave the gap if it moved with that edge to HSE06's. In such a compound of Rh and Ta, HSE06's gap may be too wide as well as too narrow, and the levels' depths err with it. The edges' error also passes into the formation energies of charged states, and of those with a shallow or localised carrier."]}, "run_times": {"this_property": ["Our DFT code, r²SCAN single point (14 atoms, 48 k-points): 13 s on 4 vCPUs (Intel Xeon).", "Our DFT code, HSE06 single point with band energies (14 atoms, 48 k-points, bands at 3 k-points): 2.2 min on 16 vCPUs (Intel Xeon).", "Our DFT code, r²SCAN single point with band energies (14 atoms, 162 k-points, bands at 4 k-points): 22 s on 4 vCPUs (Intel Xeon).", "Our DFT code, r²SCAN DFPT Γ-point phonons, permittivity and Born charges with their ground state (14 atoms, 96 k-points, further k-points of its own for the field's response): 52 s on 16 vCPUs (AMD EPYC).", "pydefect, finite-size charge corrections, 9 runs: 2 to 4 s each on 4 vCPUs, summing to 22 s.", "Its runs, timed or not, include those on the perfect crystal, and any on an element, but not those behind its hull of competing phases."]}}